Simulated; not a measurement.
{"formula": "Rb2CuFeCl6", "space_group": "Fm-3m", "property": "refractive index and optical absorption", "method": {"name": "r²SCAN+U by independent particles, moved to HSE06's gap, without excitons, local fields, phonons or spin–orbit coupling", "program": "dft", "known_error": "We have no test on magnets, and in our tests on 54 other crystals with direct gaps over 1.2 eV, it missed the refractive index measured below the gap by 3% on average."}, "notes": ["HSE06 can hold up moments and open a false gap in a compound that is really a metal, as many with one d electron or a mixed valence are.", "The onsets share the error of HSE06's gap. In our tests on 44 magnetic insulators of 3d metals, HSE06 missed the measured gap, mostly an edge of absorption, by 0.7 eV on average, and was usually too wide.", "The remaining notes are on the crystal's structure and ground state.", "In our tests on five chlorides and bromides, the gap in r²SCAN with a U was up to 1.5 eV too narrow.", "r²SCAN+U can choose the wrong magnetic order, or give one to a crystal that really has none."], "caution": "Some of these results are doubtful; see the notes after them.", "values": {"refractive_index_at_long_wavelengths": 2.39, "electronic_permittivity": 5.77, "refractive_index_at_589_nm": 3.09, "abbe_number": null, "onset_of_direct_absorption_at_1_per_μm_eV": 1.83, "onset_above_band_gap_eV": 0.33, "onset_of_direct_absorption_at_10_per_μm_eV": 1.87, "direct_absorption_at_589_nm_per_μm": 44, "efficiency_of_an_ideal_solar_cell_0.5_μm_thick_by_direct_absorption_percent": 20.7}, "structure": {"cell": {"a": 9.869}, "sites": [["Rb", "8c", 0.25, 0.25, 0.25], ["Cu", "4a", 0, 0, 0], ["Fe", "4b", 0.5, 0.5, 0.5], ["Cl", "24e", 0.2533, 0, 0]], "relaxed_in": "r²SCAN+U (U = 2.5 eV on Fe)", "starting_structure": "a calculated one from the Open Quantum Materials Database"}, "ground_state": {"method": "r²SCAN+U", "program": "dft", "energy_above_hull_meV_per_atom": null, "magnetic_order": "antiferromagnetic"}, "notes_on_the_results": {"notes": ["Every transition is moved up by 1.14 eV, which makes the least direct gap 1.73 eV, as in HSE06. The band gap in HSE06 is 1.51 eV, and without phonons nothing is absorbed between the two.", "The transition across r²SCAN+U's least direct gap is forbidden or nearly so: its Kane energy 2|p|²/m is under 0.01 eV. The first transition at that point whose mean Kane energy is 1 eV or more lies 0.28 eV higher.", "Some polarisation reaches 1 per μm at 1.82 eV, and at 1.98 eV all of them do, a spread of 0.15 eV.", "Up to 9 eV, the mean ε₂, smoothed by 0.1 eV, has 5 peaks, of which the lowest in energy and the most prominent are 13 at 2.0 eV, 0.87 at 3.6 eV, 2.1 at 4.8 eV and 1.5 at 6.3 eV.", "Light of 589 nm lies above the direct gap, so the index there is the real part of a complex one, which we haven't tested and which can change fast with the wavelength. The mean index doesn't rise from 656 nm to 486, where it is 4.68 and 1.82, so it has no Abbe number.", "The mean indices, the absorption, its onsets and the efficiency are from n and k averaged over the three principal polarisations, whose permittivities are the eigenvalues of the complex tensor. The electronic permittivity is the mean of those eigenvalues in the static limit, and so needn't be the mean index squared. At 589 nm the three polarisations have indices of 1.82, 3.73 and 3.73, and coefficients 4πk/λ of 90, 20 and 20 per μm. The onsets that are given for single polarisations are for linear ones, which needn't be these. Where the polarisations differ much, a real film or powder can be far from their mean, depending on its grains' size and orientation. Strong transitions at lower photon energies push at least one polarisation's ε₁ near or below zero there. Local fields and those transitions' lifetimes would move and weaken that resonance, so the values at this wavelength are only rough.", "Sunlight (AM1.5G) offers 28.8 mA/cm² above the band gap of 1.51 eV, of which a film 500 nm thick on a mirror, with no reflection at its front, absorbs 18.8 by direct transitions. With only the radiative loss of a perfect absorber with that gap, a film's efficiency would be 20.7%. That is as uncertain as the absorption near the edge.", "The shift exceeds the gap that it corrects, so the strength of the absorption near the edge is uncertain. Where that absorption is strong, the index is uncertain too, even at long wavelengths. In a magnet one shift for all transitions is crude, and those within an ion's own shell, which colour many such crystals, are missing. Its magnetic order, with its orbitals, has less symmetry than the given structure, and so adds to any difference between polarisations. Domains, or warmth, would average that part out.", "The order of its spins splits polarisations that the given structure makes alike, so the spread of the onsets is unsure, and the birefringence may owe something to that order.", "The remaining notes are on the crystal's structure and ground state.", "In its magnetic order, a distortion strains the crystal by up to 2.1% and shifts atoms by up to 0.09 Å, which is averaged out in the structure that is given."]}, "run_times": {"this_property": ["HSE06 single point with band energies (20 atoms, 3×3×3 k-mesh, bands at 6 k-points, spin-polarised): 40 s on 16 vCPUs (Intel Xeon).", "r²SCAN+U single point with independent-particle optics (20 atoms, 96 k-points, 48-point k-mesh for the optics, 194 bands, k·p interpolation between the k-points, spin-polarised): 73 s on 16 vCPUs (Intel Xeon).", "r²SCAN+U single point with independent-particle optics (20 atoms, 96 k-points, 1 k-point for the optics, 40 empty bands, spin-polarised): 50 s on 16 vCPUs (Intel Xeon).", "Together these used 43 vCPU-minutes."]}}